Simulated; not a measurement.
{"formula": "CuAsO2", "space_group": "C2", "property": "effective masses", "method": {"name": "r²SCAN without spin–orbit coupling or phonons, as the bare bands' conductivity masses, averaged over each edge's carriers at 300 K", "program": "The DFT code and BoltzTraP2 26.3.1", "known_error": "In our tests against HSE06 with spin–orbit coupling, r²SCAN's mean masses were 8% off for the electrons of 12 semiconductors and 13% off for the holes of nine, which were mostly too light."}, "notes": ["A carrier's mass is the harmonic mean over directions.", "The distance to the next band is the least at one k-point, among the states within 0.1 eV of the edge.", "Coordinates of k are in the reciprocal axes of the conventional cell.", "The remaining notes are on the crystal's structure and ground state.", "r²SCAN binds monovalent Cu in oxides too weakly against divalent Cu and the metal, by about 0.1 eV for each Cu atom in our test against measurement. So it makes Cu₂O unstable against CuO and Cu, though the real one is stable.", "r²SCAN puts Cu's and Ag's filled d levels too high, so such a compound's gap is typically 0.8 to 1.5 eV too narrow, and can close."], "structure": {"cell": {"a": 8.594, "b": 4.775, "c": 6.131, "beta": 111.03}, "sites": [["Cu", "4c", 0.1318, 0, 0.3233], ["As", "4c", 0.1462, 0.9941, 0.8204], ["O", "4c", 0.2426, 0.3825, 0.3442], ["O", "4c", 0.2411, 0.3423, 0.8921]], "relaxed_in": "r²SCAN", "starting_structure": "a calculated one from the Alexandria database"}, "values": {"electron_mass_mₑ": 1.8, "electron_masses_by_direction_mₑ": {"at 18° from the normal to the ab plane": 0.99, "at 18° from a": 2.1, "along b": 4.3}, "electron_density_of_states_mass_mₑ": 3.7, "effective_density_of_conduction_states_at_300_K_per_cm3": 1.8e+20, "conduction_bottom_at": "near k = (0.5, 0, 0.22)", "distance_to_the_next_conduction_band_eV": 0.11, "hole_mass_mₑ": 1.2, "hole_masses_by_direction_mₑ": {"at 6° from the normal to the bc plane": 0.57, "along b": 1.9, "at 6° from c": 7.8}, "hole_density_of_states_mass_mₑ": 2.2, "effective_density_of_valence_states_at_300_K_per_cm3": 8.4e+19, "valence_top_at": "zone-boundary point k = (1, 0, 0)", "distance_to_the_next_valence_band_eV": 0.31}, "ground_state": {"method": "r²SCAN", "program": "dft", "energy_above_hull_meV_per_atom": 73, "magnetic_order": "none"}, "run_times": {"this_property": ["r²SCAN single point with band energies, 2 runs (8 atoms, 72 k-points): 6 s (bands at 1 k-point) and 21 s (bands at 140 k-points) on 4 vCPUs (AMD EPYC).", "r²SCAN single point with band energies, 4 runs (8 atoms, 72 k-points): from 10 s (bands at 260 k-points) to 15 s (bands at 320 k-points) on 16 vCPUs, summing to 52 s.", "BoltzTraP2, band interpolation and Boltzmann transport (8 atoms, 5 bands, 653 irreducible k-points): 11 s on 4 vCPUs (AMD EPYC).", "Together these used 16 vCPU-minutes."]}}